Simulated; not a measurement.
{"formula": "Pt", "space_group": "Fm-3m", "property": "the elastic constants, and the bulk, shear and Young's moduli", "method": {"name": "small strains, starting from the crystal as relaxed in r²SCAN", "program": "VASP 6.6.1", "run_in": "r²SCAN", "as_run": ["VASP strained the relaxed crystal, in r²SCAN."], "in_general": "The cell is strained slightly along each independent direction, its atoms are relaxed, and the elastic constants are read from the stresses, in the ground state's own method and magnetic order. The moduli are Hill's means for a dense polycrystal at 0 K. They say how a perfect crystal gives at first, and nothing of when it yields or breaks. Our DFT code, VASP or ABINIT gives the forces and stresses, and our own scripts fit the constants to them. Outside our DFT code they also relax the atoms, and they correct VASP's stress for its cutoff."}, "notes": ["VASP strained the relaxed crystal, in r²SCAN."], "structure": {"cell": {"a": 3.94}, "sites": [["Pt", "4a", 0, 0, 0]], "relaxed_in": "r²SCAN", "starting_structure": "a measured one from the Crystallography Open Database"}, "values": {"bulk_modulus_in_GPa": 271, "shear_modulus_in_GPa": 50, "Young's_modulus_in_GPa": 141}, "notes_on_the_results": {"notes": ["Elastic constants in GPa (atoms relaxed under strains of about 2%): C₁₁ = 330, C₁₂ = 242, C₄₄ = 54.5.", "A polycrystal, by Hill's mean: bulk modulus 271 GPa, shear modulus 49.9 GPa, Young's modulus 141 GPa, Poisson's ratio 0.41."]}, "run_times": {"this_calculation": ["The learned potential PET-OMat, finite-difference Hessian to precondition DFT's relaxation, 2 runs (1 atom): 1 s each on 4 vCPUs (AMD EPYC).", "VASP, r²SCAN relaxation in a fixed cell for the elastic constants, 2 runs (1 atom, 29×29×29 k-mesh, 1 step): 2.1 to 3.3 min each on 16 vCPUs.", "Together these used 87 vCPU-minutes."]}}